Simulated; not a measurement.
{"formula": "C17H20O3", "space_group": "P-1", "property": "effective masses", "method": {"name": "r²SCAN+rVV10 without spin–orbit coupling or phonons, as the bare bands' conductivity masses, averaged over each edge's carriers at 300 K", "program": "The DFT code and BoltzTraP2 26.3.1"}, "notes": ["A carrier's mass is the harmonic mean over directions.", "The distance to the next band is the least at one k-point, among the states within 0.1 eV of the edge.", "A density-of-states mass gives the effective density of states at 300 K, and can lie under the conductivity mass where a band isn't parabolic.", "Values are capped at 50 mₑ. A heavier mass is only rough, and the interpolation's noise can make it far too light.", "Coordinates of k are in the reciprocal axes of the conventional cell.", "The remaining notes are on the crystal's structure and ground state.", "In a crystal of molecules, the gap in r²SCAN+rVV10 was typically 35 to 45% narrower than by G₀W₀ in our tests."], "structure": {"cell": {"a": 6.091, "b": 10.521, "c": 11.271, "alpha": 70.77, "beta": 83.77, "gamma": 79.46}, "sites": [["C", "2i", 0.0224, 0.1133, 0.2606], ["C", "2i", 0.0134, 0.9318, 0.8518], ["C", "2i", 0.0926, 0.3477, 0.098], ["C", "2i", 0.0845, 0.6538, 0.3867], ["C", "2i", 0.0813, 0.658, 0.5995], ["C", "2i", 0.1483, 0.2939, 0.4028], ["C", "2i", 0.1444, 0.2967, 0.6163], ["C", "2i", 0.1848, 0.218, 0.2011], ["C", "2i", 0.2018, 0.6348, 0.2701], ["C", "2i", 0.1754, 0.9974, 0.3507], ["C", "2i", 0.196, 0.6298, 0.4956], ["C", "2i", 0.2169, 0.0709, 0.0735], ["C", "2i", 0.2599, 0.2723, 0.5115], ["C", "2i", 0.2861, 0.2649, 0.2938], ["C", "2i", 0.3581, 0.1155, 0.153], ["C", "2i", 0.4048, 0.9954, 0.2745], ["C", "2i", 0.452, 0.3989, 0.8377], ["H", "2i", 0.0278, 0.3248, 0.0223], ["H", "2i", 0.0651, 0.0324, 0.8202], ["H", "2i", 0.0421, 0.5897, 0.8652], ["H", "2i", 0.1334, 0.8504, 0.6951], ["H", "2i", 0.1115, 0.9012, 0.3771], ["H", "2i", 0.144, 0.8608, 0.9096], ["H", "2i", 0.1731, 0.6421, 0.6814], ["H", "2i", 0.2239, 0.4103, 0.0582], ["H", "2i", 0.2011, 0.1425, 0.9781], ["H", "2i", 0.188, 0.0194, 0.4379], ["H", "2i", 0.2286, 0.2766, 0.7018], ["H", "2i", 0.2917, 0.9715, 0.0648], ["H", "2i", 0.2779, 0.4014, 0.8224], ["H", "2i", 0.373, 0.5907, 0.4989], ["H", "2i", 0.4374, 0.2334, 0.5127], ["H", "2i", 0.459, 0.8997, 0.2535], ["H", "2i", 0.4902, 0.6898, 0.0834], ["H", "2i", 0.5077, 0.1553, 0.1045], ["H", "2i", 0.4629, 0.9908, 0.6748], ["H", "2i", 0.4749, 0.4916, 0.8548], ["O", "2i", 0.108, 0.6439, 0.1772], ["O", "2i", 0.4247, 0.6107, 0.2764], ["O", "2i", 0.4815, 0.2821, 0.2794]], "relaxed_in": "r²SCAN+rVV10", "starting_structure": "a measured one from the Crystallography Open Database"}, "values": {"electron_mass_mₑ": 21, "electron_masses_by_direction_mₑ": {"along [1−10]": 11, "at 22° from a": 28, "at 3° from the normal to the ab plane": "over 50"}, "electron_density_of_states_mass_mₑ": 9.5, "effective_density_of_conduction_states_at_300_K_per_cm3": 7.3e+20, "conduction_bottom_at": "Γ", "distance_to_the_next_conduction_band_eV": 0.02, "hole_mass_mₑ": "over 50", "hole_masses_by_direction_mₑ": {"at 5° from [011]": 29, "at 32° from a": "over 50", "at 12° from [1−11]": "over 50"}, "hole_density_of_states_mass_mₑ": 23, "effective_density_of_valence_states_at_300_K_per_cm3": 2.8e+21, "valence_top_at": "zone-boundary point k = (0, 0, 0.5)", "distance_to_the_next_valence_band_eV": 0.0}, "ground_state": {"method": "r²SCAN+rVV10", "program": "dft", "energy_above_hull_meV_per_atom": 153, "magnetic_order": "none"}, "notes_on_the_results": {"notes": ["Electrons, whose edge lies at Γ: 10.6 mₑ along [1−10], 27.5 at 22° from a and 110 at 3° from the normal to the ab plane, with a harmonic mean of 21.5. Their density-of-states mass, with all bands and valleys, is 9.47 mₑ. At the edge's own wavevector, the next band lies 0.13 eV higher. Among the states within 0.1 eV of the edge, that vertical distance falls to about 0.02 eV.", "The valence band comes within 0.02 eV of its top at Γ too.", "Holes, whose edge lies at the zone-boundary point k = (0, 0, 0.5): 29.3 mₑ at 5° from [011], 290 at 32° from a and 570 at 12° from [1−11], with a harmonic mean of 76. Their band comes within 0.02 eV of that edge at Γ, where the gap counts as direct. Their density-of-states mass, with all bands and valleys, is 23.4 mₑ. At the edge's own wavevector, the next band lies 0.04 eV lower. Among the states within 0.1 eV of the edge, that vertical distance falls to zero.", "The interpolation failed our checks on a uniform k-mesh of 96 points, so these masses are from one of 240, with any finer points near the band edges.", "The remaining notes are on the crystal's structure and ground state.", "Its volume ends 6% smaller than in the measured structure from which it began. The calculation leaves out thermal and zero-point expansion."], "on_the_method": {"known_error": "We have no test on crystals of molecules or on bands as narrow as its electrons' and holes', whose masses depend strongly on the functional, and whose real carriers often hop as small polarons."}}, "run_times": {"this_property": ["r²SCAN+rVV10 single point with band energies, 10 runs (80 atoms, 16 k-points): from 13 s (bands at 1 k-point) to 1.9 min (bands at 470 k-points) on 16 vCPUs, summing to 11 min.", "BoltzTraP2, band interpolation and Boltzmann transport, 2 runs (80 atoms, 4 bands): 2 s (90 irreducible k-points) and 3 s (552 irreducible k-points) on 4 vCPUs (Intel Xeon).", "Together these used 2.9 vCPU-hours."]}}